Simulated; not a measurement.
{"material": "amorphous Si₄₅B₃₀Ge₂₅ oxide", "family": "silicate glasses and oxynitrides", "design": {"base": "Si", "second": "Ge", "second_percent": 25, "third": "B", "third_percent": 30, "fourth": null, "fourth_percent": 0, "nitrogen": 0}, "nominal_atomic_percent": {"B": 10.53, "Ge": 8.77, "O": 64.91, "Si": 15.79}, "method": "One cell of this glass, which learned potentials quenched from the melt and DFT then relaxed. One cell's values scatter about the glass's. Springs kept the hot anions from pairing. So fast a quench leaves more disorder than a real glass has, and the composition may really crystallise or unmix. VASP then calculated the cells in r²SCAN+rVV10 at one k-point, without spin. A cell counts as relaxed if no force is over 0.15 eV/Å. A learned potential proposes how the ions follow a strain or a field, and directions in which it slides are pinned. That can leave one cell's modulus a fifth too high. The moduli are Voigt's averages, an upper bound. Neighbours are counted within 1.32 times the cation's usual distance to its three nearest anions, and their means are over the cations. The mean bond length averages each kind of bond's median. The formation energy is from the elements' crystals and molecules, whose runs had their own cutoff and k-meshes, with no correction. The electrons' responses are plain r²SCAN's. The spectrum is of independent electrons on a finer mesh, with the empty bands raised by HSE06's shift. Tauc's line is fitted where α is 30,000 to 100,000 per cm, and no gap is given where it ends well below the cells' lowest transitions. The index is at 633 nm, from ε∞ in a finite field, with that spectrum's dispersion.", "check_against_measurements": {"summary": "Against measurements on dense films and bulk glasses of oxides and oxynitrides, this method's mean error, and its root-mean-square error in a change, were: density 1% low and 5% (45 cases); Young's modulus 18% low and 21% (29 cases); index 1% high and 3% (34 cases); dielectric constant κ 3% low and 37% (76 cases); Tauc gap 13% low and 23% (31 cases, and 1 with no value). Over amorphous materials of all sorts, they were 1% high and 2% for 50 bond lengths, and 1% high and 13% for 53 coordination numbers. No formation energy or thermal conductivity was compared.", "properties": {"density": {"bar": "met", "least_change_taken_as_resolved": "12%"}, "Young's modulus": {"bar": "missed, with an error in a change of 21% (23% among films), against a bar of 11% and 64% for predicting no change", "least_change_taken_as_resolved": "26%"}, "refractive index": {"bar": "missed, with an error in a change of 4.1% among films, against a bar of 3.5% and 19% for predicting no change", "least_change_taken_as_resolved": "7%"}, "dielectric constant κ": {"bar": "missed, with an error in a change of 37% (45% among films), against a bar of 15% and 90% for predicting no change", "least_change_taken_as_resolved": "57%"}, "Tauc gap": {"bar": "missed, with an error in a change of 23%, against a bar of 9% and 39% for predicting no change", "least_change_taken_as_resolved": "26%"}, "mean bond length": {"bar": "missed, with an error in a change of 2.7% among films, against a bar of 2% and 22% for predicting no change", "least_change_taken_as_resolved": "4%"}, "mean coordination number": {"bar": "missed, with an error in a change of 13% (15% among films), against a bar of 10% and 69% for predicting no change", "least_change_taken_as_resolved": "17%"}}}, "atoms_in_the_cell": {"B": 12, "Ge": 8, "O": 66, "Si": 16}, "density_g_per_cm3": 2.453, "youngs_modulus_gpa": 49.163, "mean_coordination": 3.667, "mean_bond_length_angstrom": 1.583, "formation_energy_ev_per_atom": -2.536, "static_dielectric_constant": 3.918, "refractive_index": 1.491, "tauc_gap_ev": 6.026, "bulk_modulus_gpa": 31.986, "shear_modulus_gpa": 19.763, "electronic_dielectric_constant": 2.198, "hse06_gap_between_levels_at_gamma_ev": 6.257, "failures": [], "structure_from_the_learned_potential": {"cubic_cell_side_angstrom": 11.477, "positions_angstrom": {"B": [[0.023, 5.84, 9.39], [3.37, 1.153, 2.001], [3.091, 1.943, 4.279], [9.593, 8.511, 5.136], [2.568, 3.603, 6.183], [10.505, 4.225, 5.138], [6.186, 3.295, 11.304], [9.404, 2.635, 9.508], [6.222, 7.851, 10.343], [6.612, 9.956, 1.434], [3.515, 5.681, 7.391], [9.299, 0.589, 8.358]], "Ge": [[7.204, 2.865, 5.089], [4.941, 8.098, 7.851], [0.486, 1.236, 1.983], [2.562, 2.014, 8.363], [8.606, 8.593, 0.234], [1.436, 8.378, 10.651], [10.572, 10.403, 9.863], [10.425, 3.879, 2.396]], "O": [[5.41, 8.074, 11.424], [9.452, 7.207, 0.856], [2.114, 0.647, 1.786], [8.867, 6.191, 7.321], [8.534, 3.662, 9.371], [3.607, 2.046, 3.012], [6.541, 3.862, 1.011], [10.58, 2.905, 5.476], [8.231, 8.385, 5.121], [6.61, 10.944, 0.472], [2.293, 7.525, 9.373], [7.564, 8.127, 10.38], [10.731, 2.899, 9.676], [0.131, 0.322, 9.919], [6.639, 4.915, 7.919], [4.212, 9.553, 8.511], [2.883, 3.096, 4.955], [0.559, 7.381, 0.344], [7.638, 9.085, 1.586], [3.053, 4.859, 6.41], [10.138, 9.396, 4.238], [2.828, 0.705, 4.801], [9.671, 9.916, 11.269], [10.683, 0.312, 5.169], [11.088, 11.334, 2.615], [3.566, 9.714, 3.762], [9.574, 10.721, 8.449], [3.962, 6.919, 7.003], [4.359, 0.746, 1.179], [11.409, 6.386, 8.138], [5.579, 9.943, 2.305], [6.903, 3.653, 3.581], [4.198, 2.568, 8.093], [1.776, 2.894, 7.076], [1.193, 5.291, 9.9], [3.526, 5.29, 8.717], [6.063, 4.077, 10.208], [5.707, 2.351, 5.821], [6.044, 1.941, 11.13], [6.833, 1.494, 2.096], [6.756, 6.294, 5.691], [2.815, 8.885, 0.136], [3.409, 6.262, 11.308], [10.449, 5.98, 10.252], [5.71, 8.1, 4.16], [9.406, 1.297, 7.213], [1.146, 10.188, 4.492], [2.644, 0.267, 8.25], [3.159, 10.107, 6.259], [9.003, 1.302, 9.499], [5.704, 7.324, 9.199], [6.705, 2.258, 8.222], [8.109, 4.039, 6.015], [8.94, 3.129, 1.85], [10.927, 5.151, 6.03], [10.978, 5.072, 1.257], [0.169, 2.699, 2.894], [10.124, 4.694, 3.903], [11.474, 1.904, 0.455], [5.103, 0.238, 7.27], [1.807, 2.321, 9.901], [10.423, 7.795, 5.984], [6.126, 8.666, 6.694], [8.353, 1.568, 4.854], [0.315, 9.197, 9.62], [4.097, 7.71, 2.1]], "Si": [[5.94, 0.883, 0.882], [3.781, 10.8, 7.576], [3.912, 7.7, 0.487], [5.426, 1.818, 7.344], [7.347, 3.038, 2.161], [11.131, 10.657, 4.113], [0.312, 1.857, 10.356], [7.599, 5.406, 6.724], [6.717, 7.89, 5.396], [6.966, 3.702, 8.927], [4.736, 8.822, 3.107], [2.676, 10.558, 4.791], [9.775, 1.527, 5.66], [10.742, 6.379, 0.331], [2.657, 6.019, 9.859], [10.407, 6.422, 6.867]]}}, "structure_relaxed_by_dft": {"cubic_cell_side_angstrom": 11.448, "positions_angstrom": {"B": [[0.022, 5.814, 9.399], [3.353, 1.159, 1.932], [3.084, 1.967, 4.232], [9.631, 8.378, 5.045], [2.555, 3.592, 6.144], [10.462, 4.097, 5.171], [6.219, 3.318, 11.253], [9.35, 2.684, 9.472], [6.265, 7.862, 10.321], [6.593, 9.956, 1.417], [3.539, 5.659, 7.38], [9.213, 0.592, 8.383]], "Ge": [[7.106, 2.848, 5.076], [4.967, 8.081, 7.833], [0.479, 1.226, 1.963], [2.528, 2.012, 8.355], [8.618, 8.589, 0.295], [1.451, 8.375, 10.629], [10.539, 10.396, 9.877], [10.455, 3.868, 2.441]], "O": [[5.431, 8.092, 11.388], [9.449, 7.197, 0.925], [2.099, 0.638, 1.71], [8.823, 6.153, 7.294], [8.484, 3.711, 9.301], [3.574, 2.046, 2.952], [6.641, 3.866, 0.978], [10.478, 2.747, 5.38], [8.263, 8.371, 5.091], [6.602, 10.916, 0.423], [2.291, 7.513, 9.34], [7.608, 8.134, 10.382], [10.681, 2.943, 9.644], [0.106, 0.363, 9.877], [6.555, 4.921, 7.838], [4.219, 9.522, 8.504], [2.842, 3.126, 4.89], [0.58, 7.383, 0.358], [7.621, 9.092, 1.624], [3.059, 4.835, 6.412], [10.221, 9.204, 4.111], [2.881, 0.733, 4.794], [9.693, 9.918, 11.326], [10.447, 0.139, 5.147], [11.037, 11.302, 2.591], [3.544, 9.711, 3.752], [9.483, 10.691, 8.504], [4.0, 6.894, 6.985], [4.349, 0.775, 1.103], [11.36, 6.354, 8.144], [5.539, 9.972, 2.268], [6.851, 3.629, 3.555], [4.167, 2.573, 8.133], [1.767, 2.847, 7.02], [1.207, 5.277, 9.898], [3.548, 5.286, 8.714], [6.035, 4.115, 10.171], [5.594, 2.389, 5.814], [6.066, 1.965, 11.065], [6.819, 1.484, 2.058], [6.758, 6.292, 5.608], [2.84, 8.897, 0.122], [3.427, 6.274, 11.285], [10.431, 5.96, 10.279], [5.731, 8.166, 4.147], [9.307, 1.26, 7.212], [1.138, 10.257, 4.49], [2.619, 0.261, 8.267], [3.143, 10.087, 6.256], [8.948, 1.348, 9.505], [5.767, 7.325, 9.17], [6.674, 2.28, 8.182], [8.059, 4.009, 5.975], [8.975, 3.069, 1.938], [10.853, 4.936, 6.16], [10.992, 5.071, 1.308], [0.254, 2.694, 2.893], [10.161, 4.673, 3.956], [11.393, 1.926, 0.459], [5.067, 0.251, 7.264], [1.781, 2.353, 9.892], [10.435, 7.614, 5.876], [6.169, 8.647, 6.689], [8.184, 1.488, 4.874], [0.328, 9.205, 9.605], [4.118, 7.714, 2.095]], "Si": [[5.934, 0.89, 0.825], [3.757, 10.77, 7.582], [3.936, 7.713, 0.483], [5.373, 1.833, 7.341], [7.367, 3.014, 2.157], [11.069, 10.571, 4.063], [0.28, 1.895, 10.332], [7.556, 5.391, 6.666], [6.743, 7.899, 5.364], [6.911, 3.739, 8.873], [4.728, 8.845, 3.097], [2.677, 10.566, 4.791], [9.626, 1.413, 5.641], [10.738, 6.376, 0.381], [2.667, 6.012, 9.843], [10.38, 6.312, 6.859]]}}, "run_times": ["melt and quench on the learned potential PET-MAD-S 1.6 (with VASP's single points, to correct its pressure), 6 runs (97 to 102 atoms): 5,561 to 10,112 s each on 4 vCPUs (AMD EPYC, Intel Xeon).", "r²SCAN+rVV10 relaxation in VASP, 6 runs (97 to 102 atoms): 542 to 1,590 s each on 16 vCPUs (AMD EPYC).", "r²SCAN response to a field in VASP, 4 runs (97 to 102 atoms): 1,393 to 2,199 s each on 16 vCPUs (AMD EPYC, Intel Xeon).", "r²SCAN response to a field in VASP (again, by damped steps, as the Born charges had missed their sum rule), 3 runs (97 to 100 atoms): 1,505 to 3,624 s each on 16 vCPUs (AMD EPYC, Intel Xeon).", "r²SCAN+rVV10 force constants in VASP, 4 runs (97 to 102 atoms): 1,183 to 2,213 s each on 16 vCPUs (AMD EPYC).", "r²SCAN+rVV10 elastic constants in VASP, 6 runs (97 to 102 atoms): 1,456 to 2,553 s each on 16 vCPUs (AMD EPYC, Intel Xeon).", "HSE06 levels in VASP, 4 runs (97 to 102 atoms): 198 to 438 s each on 16 vCPUs (AMD EPYC).", "r²SCAN optical spectrum in VASP, 4 runs (97 to 102 atoms): 555 to 1,116 s each on 16 vCPUs (AMD EPYC, Intel Xeon)."]}